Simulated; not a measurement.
{"formula": "LaHfAu2Ga2", "space_group": "P-6m2", "property": "orbital make-up of the electronic states", "method": {"name": "r²SCAN, with Löwdin's projections of the states", "program": "our DFT code", "known_error": "In our tests on 61 crystals, our DFT code and VASP agreed within 0.05 eV on a centre and 1 point on a share nine times in ten, but another choice of orbitals often changes a share by 10 to 60% of itself, and typically moves a centre by 0.1 eV, or by 0.3 for an early metal's d and 0.7 for a metal's p."}, "notes": ["Our DFT code projects the states on free atoms' orbitals, made orthogonal by Löwdin's method, and our own script averages over energy, so counts and shares are approximate.", "A shell's centre is the mean energy of the middle 80% of its filled states, over all its element's atoms, and its marks are the means around their 10% and 90% points. Its count includes its share of the bonds, so a formally empty shell has one too.", "Energies are from the Fermi level, and states are counted down to −12 eV, or −17 for La 5d, Hf 5d, Ga 4s and Ga 4p. A shell may have gaps between its marks, so its centre is a mean and needn't be a level. Weight in a distant band can pull a mark far out, and the centre too.", "Densities of states are of both spins, and are converged to about 5%, except beside narrow peaks and in dips. Those at the Fermi level are averaged over about 0.1 eV, so beside a steep edge they take in its tail.", "The rest of the states lies in shells that aren't named, such as most elements' outer s, or in no orbital, as between the atoms. Most metals' empty p shells aren't projected on, so their neighbours' counts and shares take in part of that weight.", "The d shell of La is wide enough to take in part of the neighbours' states, so its weight in the filled states and at the Fermi level can be too high.", "The f shell of La is empty in the free atom, so its count is mixed in from other states, and its weight in the filled states and at the Fermi level depends much on the projection.", "These states are calculated without spin–orbit coupling, which would split Au 5d and Hf 5d."], "caution": "The crystal's structure or ground state is in some doubt; see the notes after the results.", "structure": {"cell": {"a": 4.439, "c": 7.365}, "sites": [["La", "1a", 0, 0, 0], ["Hf", "1b", 0, 0, 0.5], ["Au", "2h", "1/3", "2/3", 0.2979], ["Ga", "2i", "2/3", "1/3", 0.2962]], "relaxed_in": "r²SCAN", "starting_structure": "a calculated one from the Open Quantum Materials Database"}, "values": {"filled_shells": {"La 5d": {"electrons_per_atom": 2.1, "centre_eV": -2.09, "lower_mark_eV": -6.5, "upper_mark_eV": -0.1}, "La 4f": {"electrons_per_atom": 0.1, "centre_eV": -1.79, "lower_mark_eV": -5.5, "upper_mark_eV": -0.2}, "Hf 5d": {"electrons_per_atom": 3.0, "centre_eV": -2.75, "lower_mark_eV": -6.9, "upper_mark_eV": -0.3}, "Au 5d": {"electrons_per_atom": 9.5, "centre_eV": -5.41, "lower_mark_eV": -6.4, "upper_mark_eV": -3.9}, "Ga 4s": {"electrons_per_atom": 1.2, "centre_eV": -6.8, "lower_mark_eV": -9.2, "upper_mark_eV": -2.5}, "Ga 4p": {"electrons_per_atom": 2.5, "centre_eV": -2.85, "lower_mark_eV": -6.7, "upper_mark_eV": -0.8}}, "states_at_the_fermi_level_per_eV_per_atom": 0.47, "mean_states_per_eV_per_atom_in_ranges_from_the_fermi_level": {"−1.5 to 0 eV": 0.56, "−0.3 to 0 eV": 0.67, "0 to 0.3 eV": 0.4, "0 to 1.5 eV": 0.53}, "shares_at_the_fermi_level_percent": {"La 5d": 36, "Hf 5d": 30, "Ga 4p": 14, "Au 5d": 5, "La 4f": 2, "Ga 4s": 1, "the rest": 11}, "states_at_the_fermi_level_per_eV_per_atom_of_its_element": {"La 5d": 1.02, "La 4f": 0.066, "Hf 5d": 0.84, "Au 5d": 0.071, "Ga 4s": 0.017, "Ga 4p": 0.2}}, "ground_state": {"method": "r²SCAN", "program": "our DFT code", "energy_above_hull_meV_per_atom": 14, "magnetic_order": "ferromagnetic"}, "notes_on_the_results": {"notes": ["Within 1.5 eV of the Fermi level the density of states, per eV and atom and averaged over about 0.1 eV, is highest (1.07) at +1.45 eV. Within 1.5 eV of the Fermi level it is lowest (0.19) at −0.55 eV.", "The remaining notes are on the crystal's structure and ground state.", "DFT often gives a metal weak moments that the real one lacks, so this one's may not be real."]}, "run_times": {"this_property": ["Our DFT code, r²SCAN single point with density of states (6 atoms, 405 k-points, 2,601-point k-mesh for the density of states, spin-polarised): 40 s on 16 vCPUs (AMD EPYC)."]}}